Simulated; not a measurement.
{"material": "amorphous SiO₂/largely crystalline HfO₂ with an oxide layer of 50% Lu and 50% Tl", "family": "dipole layers between amorphous silica and largely crystalline hafnia", "design": {"dopant": "Tl", "codopant": "Lu", "share": 50}, "added_cations_1e14_per_cm2": {"Lu": 3.63, "Tl": 3.63}, "method": "Learned potentials made this structure. NEP89 quenched the two films, and PET-MAD relaxed them, and then, with every mass set to 25 u, melted the middle of the stack at 5000 K, held it at 3200 K for 4.5 ps, cooled it to 1400 K in 9 ps and then to 100 K, and relaxed it. r²SCAN at 500 eV (PAW, Γ point, dipole correction) then relaxed it for up to 12 steps, towards 0.12 eV/Å. Atoms tagged 0 stayed where the potentials put them, and those tagged 2 moved as one body. The undoped stacks' and crystalline oxides' values were calculated beforehand in the DFT code, with the same PAW files. A threshold shift is the vacuum step of a blank, which is the same stack with a layer of HfO₂, less this stack's.", "check_against_measurements": "This method missed its check: for six elements, differences between mean shifts were 0.32 V off, where 0.25 was allowed and predicting no change gives 0.44. That supports a large change's direction, and not its size. The other quantities are unchecked. No measured shift was compared for Lu. No measured shift was compared for Tl.", "limits": "There is no silicon channel, gate metal or fixed charge, and the layer was put at the interface by hand. The potentials have no explicit long-range electrostatics. PET-MAD's energies favour large dipoles more than r²SCAN's do, so it probably exaggerates differences between layers. The slab's free faces can set its gap. The melt's height is fixed by an assumed volume for each oxide, which the added thickness mostly repeats.", "note": "This is one small glass. Its step scatters from glass to glass by 0.6 to 1.2 V, depending on the layer, so only the mean of many is a prediction. A state's shares are as the DFT code divides it among the atoms, and another division would give other shares.", "zero_of_the_shifts": "The blank only adds HfO₂ to HfO₂, which should shift nothing, yet its vacuum step lies 0.26 ± 0.05 V from that of the stack with no layer, for an unknown cause. So the zero of these shifts is unsure by about that much, and those from the blank were mostly more negative than the measured ones.", "threshold_shift_of_all_cells_V": {"mean": -0.734, "standard_error": 0.084, "cells": 125, "mean_from_the_stack_with_no_layer": -0.454}, "r2SCAN": {"vacuum_step_hafnia_less_silica_eV": 0.652, "slab_gap_eV": 3.385, "highest_filled_state_shares": {"Si": 0.0, "O": 0.73, "Hf": 0.03, "Lu": 0.03, "Tl": 0.21}, "lowest_empty_state_shares": {"Si": 0.07, "O": 0.45, "Hf": 0.0, "Lu": 0.0, "Tl": 0.48}, "threshold_shift_V": -2.056, "largest_force_left_eV_per_angstrom": 0.114, "dopants": {"Lu": {"effective_coordination_number": 5.4, "oxygen_bond_angstrom": 2.207, "share_of_its_oxygens_on_Si": 0.26, "share_of_its_oxygens_on_Hf": 0.74}, "Tl": {"effective_coordination_number": 4.57, "oxygen_bond_angstrom": 2.733, "share_of_its_oxygens_on_Si": 0.68, "share_of_its_oxygens_on_Hf": 0.32}}, "Si_O_Si_bridges": 45, "oxygens_on_one_Si": 6, "O_O_bonds": 0}, "structure_from_the_learned_potentials": {"cell_angstrom": [10.5, 10.5, 29.0], "elements": "Si O Si O O Si Si O Si O O O O Si O Si O O O O Si O Si O O Si Si Si O O O O Si O O Si O O O Si O O O Si O Si O O O O O O O Si Si O O O O O O O Si Si Si O Si O O Si O O O Hf O O O Hf Hf O Hf O O O O O O O O O O Hf O O O Hf O O O Hf O O O O O Hf O O O Hf O Hf O Hf Hf O Hf O O O O O Hf Hf O Hf Hf O O O Hf O Hf Hf O O Hf O O O Hf O Hf Hf O O Lu Tl Lu O Tl Tl O O Lu O Lu O Tl O", "tags": "0000110001101111111110100001111010101101010011010100110011100000000011001221112122121221222111111121221122212212212212111222111122122112212221111111111111111111", "positions_angstrom": [[4.75, 7.036, 8.687], [2.42, 5.132, 5.941], [0.911, 1.338, 6.206], [9.968, 1.146, 5.437], [8.154, 0.16, 11.851], [7.104, 5.408, 9.398], [4.015, 5.354, 6.319], [6.361, 6.863, 8.897], [9.177, 10.267, 5.87], [10.017, 7.448, 9.53], [8.219, 3.369, 17.153], [8.077, 5.046, 8.04], [1.102, 1.963, 14.794], [4.176, 0.778, 11.031], [6.029, 4.49, 10.026], [0.613, 7.897, 12.585], [2.631, 4.342, 10.553], [10.265, 6.605, 12.004], [4.516, 0.82, 9.436], [1.876, 8.913, 9.605], [1.627, 4.822, 9.395], [4.184, 5.686, 7.928], [2.961, 8.483, 10.766], [8.884, 2.545, 8.152], [4.571, 6.675, 5.531], [6.017, 2.934, 6.294], [1.333, 4.062, 6.535], [7.078, 1.312, 11.406], [2.123, 7.756, 11.936], [6.912, 2.079, 14.484], [3.656, 9.789, 11.365], [9.097, 10.41, 7.51], [0.354, 2.441, 13.48], [2.568, 8.235, 5.55], [3.04, 1.85, 11.383], [8.727, 3.839, 7.179], [10.381, 9.215, 11.894], [7.058, 1.245, 9.77], [7.56, 3.459, 6.089], [9.778, 6.151, 10.545], [10.188, 4.301, 6.542], [7.076, 4.504, 14.043], [1.618, 2.688, 5.7], [0.97, 7.788, 8.903], [1.82, 6.393, 8.97], [9.762, 0.168, 11.509], [4.386, 8.223, 7.627], [1.308, 3.457, 12.624], [6.209, 0.022, 7.546], [9.866, 0.618, 9.92], [0.701, 8.116, 7.368], [10.209, 9.089, 5.35], [0.082, 4.853, 9.959], [2.75, 3.383, 11.887], [6.171, 10.5, 5.916], [0.667, 1.459, 7.806], [8.203, 5.889, 10.512], [3.957, 3.817, 12.855], [4.087, 7.482, 10.106], [5.818, 1.536, 5.455], [7.659, 10.104, 5.34], [1.819, 3.884, 8.056], [4.148, 8.184, 6.004], [5.887, 1.155, 8.656], [1.2, 8.951, 6.064], [4.926, 4.071, 5.902], [9.696, 1.158, 8.396], [5.078, 9.391, 5.415], [9.417, 3.15, 13.861], [7.811, 3.102, 13.608], [1.77, 10.483, 6.076], [5.759, 2.565, 7.865], [6.52, 7.739, 19.952], [4.244, 2.506, 23.236], [0.243, 9.51, 21.647], [4.565, 8.72, 18.088], [4.231, 0.209, 19.494], [6.092, 9.682, 19.21], [6.909, 7.756, 22.133], [2.491, 7.607, 17.295], [4.246, 6.005, 23.234], [3.1, 0.757, 23.657], [0.628, 9.396, 18.164], [5.542, 7.755, 23.605], [7.561, 5.638, 18.366], [0.245, 6.008, 21.647], [5.494, 9.509, 21.649], [9.17, 8.49, 16.318], [0.29, 4.256, 23.602], [8.019, 2.506, 21.844], [8.022, 6.007, 21.842], [4.601, 2.153, 19.598], [10.168, 6.681, 18.414], [0.612, 7.829, 14.166], [4.53, 8.658, 15.334], [5.936, 5.891, 19.516], [1.307, 5.315, 17.12], [4.157, 5.904, 18.602], [8.35, 4.257, 23.655], [4.498, 7.126, 16.606], [5.491, 2.508, 21.648], [3.102, 7.757, 23.656], [9.409, 1.298, 19.273], [1.615, 4.411, 19.969], [0.24, 2.505, 21.644], [9.495, 2.505, 23.232], [3.099, 4.257, 23.66], [9.105, 5.858, 16.15], [5.541, 4.255, 23.604], [9.498, 9.506, 23.235], [6.761, 0.966, 20.006], [9.494, 6.005, 23.232], [0.293, 0.758, 23.604], [4.674, 10.364, 16.306], [1.658, 4.257, 22.131], [2.772, 9.507, 21.845], [10.036, 9.977, 19.633], [5.494, 6.006, 21.648], [6.358, 10.422, 17.348], [8.294, 9.192, 18.981], [2.029, 7.802, 19.95], [8.352, 0.758, 23.659], [4.246, 9.507, 23.234], [6.908, 0.757, 22.134], [2.871, 2.512, 18.695], [8.383, 7.521, 17.828], [2.072, 6.077, 18.845], [7.579, 2.724, 12.013], [2.769, 2.507, 21.846], [2.772, 6.006, 21.845], [7.783, 2.698, 19.03], [5.542, 0.758, 23.606], [1.658, 0.756, 22.13], [2.626, 9.398, 18.719], [6.609, 4.088, 20.12], [8.02, 9.507, 21.851], [1.66, 7.756, 22.131], [0.473, 2.831, 17.523], [8.351, 7.754, 23.659], [0.292, 7.758, 23.603], [6.908, 4.256, 22.131], [9.481, 3.828, 19.443], [9.889, 4.643, 17.623], [0.763, 2.567, 19.466], [5.549, 1.007, 11.883], [2.808, 0.056, 17.035], [5.061, 3.358, 14.577], [8.716, 0.822, 16.094], [7.117, 5.068, 16.221], [0.0, 1.235, 12.437], [8.198, 7.524, 7.153], [5.49, 5.82, 12.117], [6.522, 7.214, 16.796], [1.414, 0.605, 19.992], [2.245, 2.056, 16.548], [4.2, 1.708, 15.555], [0.528, 7.397, 16.272], [4.926, 5.223, 15.792], [8.069, 7.978, 14.257], [5.799, 2.658, 18.203]]}, "structure_after_r2SCAN": {"cell_angstrom": [10.5, 10.5, 29.0], "elements": "Si O Si O O Si Si O Si O O O O Si O Si O O O O Si O Si O O Si Si Si O O O O Si O O Si O O O Si O O O Si O Si O O O O O O O Si Si O O O O O O O Si Si Si O Si O O Si O O O Hf O O O Hf Hf O Hf O O O O O O O O O O Hf O O O Hf O O O Hf O O O O O Hf O O O Hf O Hf O Hf Hf O Hf O O O O O Hf Hf O Hf Hf O O O Hf O Hf Hf O O Hf O O O Hf O Hf Hf O O Lu Tl Lu O Tl Tl O O Lu O Lu O Tl O", "tags": "0000110001101111111110100001111010101101010011010100110011100000000011001221112122121221222111111121221122212212212212111222111122122112212221111111111111111111", "positions_angstrom": [[4.75, 7.036, 8.687], [2.42, 5.132, 5.941], [0.911, 1.338, 6.206], [9.968, 1.146, 5.437], [8.138, 0.104, 11.816], [7.095, 5.399, 9.404], [4.015, 5.354, 6.319], [6.361, 6.863, 8.897], [9.177, 10.267, 5.87], [10.012, 7.427, 9.508], [8.266, 3.394, 16.892], [8.077, 5.046, 8.04], [1.171, 1.945, 14.62], [4.173, 0.781, 11.001], [6.006, 4.481, 10.001], [0.602, 7.91, 12.537], [2.666, 4.366, 10.505], [10.284, 6.586, 11.987], [4.509, 0.808, 9.407], [1.885, 8.916, 9.586], [1.627, 4.83, 9.382], [4.184, 5.686, 7.928], [2.962, 8.489, 10.757], [8.884, 2.545, 8.152], [4.571, 6.675, 5.531], [6.017, 2.934, 6.294], [1.333, 4.062, 6.535], [7.099, 1.284, 11.366], [2.118, 7.741, 11.902], [6.942, 2.003, 14.266], [3.657, 9.795, 11.356], [9.097, 10.41, 7.51], [0.363, 2.432, 13.36], [2.568, 8.235, 5.55], [3.034, 1.854, 11.328], [8.727, 3.839, 7.179], [10.378, 9.18, 11.773], [7.075, 1.195, 9.733], [7.56, 3.459, 6.089], [9.772, 6.135, 10.54], [10.188, 4.301, 6.542], [7.091, 4.46, 13.88], [1.618, 2.688, 5.7], [0.97, 7.788, 8.903], [1.821, 6.398, 8.954], [9.741, 0.133, 11.467], [4.386, 8.223, 7.627], [1.27, 3.461, 12.475], [6.209, 0.022, 7.546], [9.855, 0.6, 9.895], [0.701, 8.116, 7.368], [10.209, 9.089, 5.35], [0.081, 4.849, 9.936], [2.745, 3.387, 11.821], [6.171, 10.5, 5.916], [0.667, 1.459, 7.806], [8.198, 5.881, 10.509], [3.938, 3.824, 12.793], [4.086, 7.491, 10.097], [5.818, 1.536, 5.455], [7.659, 10.104, 5.34], [1.819, 3.884, 8.056], [4.148, 8.184, 6.004], [5.887, 1.155, 8.656], [1.2, 8.951, 6.064], [4.926, 4.071, 5.902], [9.696, 1.158, 8.396], [5.078, 9.391, 5.415], [9.445, 3.141, 13.761], [7.85, 3.07, 13.469], [1.77, 10.483, 6.076], [5.759, 2.565, 7.865], [6.572, 7.744, 19.648], [4.236, 2.535, 22.965], [0.235, 9.538, 21.377], [4.566, 8.769, 17.847], [4.265, 0.276, 19.208], [6.108, 9.718, 18.959], [6.902, 7.784, 21.862], [2.508, 7.653, 17.126], [4.238, 6.033, 22.964], [3.092, 0.785, 23.387], [0.613, 9.376, 17.87], [5.534, 7.783, 23.334], [7.6, 5.588, 18.189], [0.238, 6.037, 21.376], [5.486, 9.537, 21.378], [9.019, 8.548, 16.192], [0.283, 4.284, 23.331], [8.012, 2.534, 21.573], [8.014, 6.035, 21.571], [4.682, 2.222, 19.313], [10.094, 6.74, 18.256], [0.576, 7.954, 14.107], [4.556, 8.593, 15.111], [5.93, 5.899, 19.262], [1.264, 5.456, 16.925], [4.14, 5.92, 18.383], [8.342, 4.285, 23.384], [4.451, 7.074, 16.405], [5.483, 2.536, 21.378], [3.094, 7.786, 23.386], [9.435, 1.322, 18.974], [1.612, 4.432, 19.712], [0.232, 2.534, 21.374], [9.487, 2.534, 22.961], [3.091, 4.285, 23.389], [9.052, 5.953, 15.961], [5.533, 4.284, 23.334], [9.49, 9.534, 22.965], [6.75, 1.029, 19.725], [9.487, 6.034, 22.962], [0.286, 0.786, 23.334], [4.676, 10.279, 16.111], [1.65, 4.285, 21.861], [2.764, 9.536, 21.574], [10.055, 9.999, 19.36], [5.486, 6.034, 21.377], [6.397, 10.397, 17.085], [8.296, 9.267, 18.779], [1.999, 7.852, 19.717], [8.344, 0.787, 23.389], [4.238, 9.535, 22.963], [6.9, 0.785, 21.863], [2.917, 2.55, 18.46], [8.302, 7.527, 17.715], [2.07, 6.116, 18.651], [7.678, 2.706, 11.86], [2.761, 2.536, 21.576], [2.765, 6.034, 21.574], [7.813, 2.721, 18.761], [5.534, 0.786, 23.336], [1.65, 0.784, 21.859], [2.642, 9.449, 18.517], [6.543, 4.072, 19.851], [8.012, 9.535, 21.581], [1.652, 7.785, 21.86], [0.522, 2.92, 17.276], [8.343, 7.782, 23.388], [0.285, 7.786, 23.333], [6.9, 4.285, 21.86], [9.484, 3.852, 19.204], [9.882, 4.71, 17.405], [0.78, 2.598, 19.206], [5.555, 1.032, 11.827], [2.783, 0.025, 16.804], [5.106, 3.274, 14.45], [8.784, 0.741, 15.95], [7.114, 5.071, 16.048], [-0.003, 1.197, 12.368], [8.252, 7.575, 7.278], [5.464, 5.838, 12.149], [6.433, 7.143, 16.712], [1.434, 0.61, 19.699], [2.302, 2.038, 16.366], [4.218, 1.634, 15.358], [0.485, 7.587, 16.222], [4.906, 5.199, 15.567], [8.004, 7.921, 14.17], [5.839, 2.701, 17.86]]}, "run_times": ["melt and quench of 2 cells with the learned potential PET-MAD, 64 runs (160 atoms): 1,968 to 5,215 s each on 4 vCPUs (AMD EPYC, Intel Xeon).", "r²SCAN relaxation, 125 runs (160 atoms): 128 to 1,288 s each on 16 vCPUs (AMD EPYC, Intel Xeon).", "HSE06 single point, 4 runs (160 atoms): 514 to 918 s each on 16 vCPUs (AMD EPYC, Intel Xeon)."]}